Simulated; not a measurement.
{"formula": "KTlMnF6", "space_group": "P-31c", "property": "magnetic ground state among collinear orders", "method": {"name": "r²SCAN+U (U = 1.7 eV on Mn)", "program": "dft", "known_error": "On oxides and halides with a U in our tests, it told rightly whether a magnet has a net moment or is an antiferromagnet in 158 of 184, missed measured ordered moments by 0.3 μB on average, and gave an order to 10 of 11 that really have none. Its competing phases and elements may have used any of our builds. Put on one zero, their energies agreed within 0.13 meV per atom in nine of ten, but about one magnetic run in fifty ended in another state."}, "notes": ["The moments are spins alone, and a site's is that within a sphere whose radius is about 0.4 of its atom's shortest bond.", "The values with spin–orbit coupling rest on a further run, with no atom moved and the spins started along c. All the others leave it out.", "In our tests on five chlorides and bromides, the gap in r²SCAN with a U was up to 1.5 eV too narrow. We have tested no fluoride, whose gap may be several eV too narrow."], "caution": "Some of these results are doubtful; see the notes after them.", "values": {"magnetic_order": "ferromagnetic", "kind_of_order_is_decided_in_this_method": false, "net_moment_μB_per_formula_unit": 5.0, "magnetisation_T": 0.37, "site_moments_μB": {"Mn": 4.27}, "with_spin_orbit": {"sizes_of_spin_moments_μB": {"Mn": 4.27}, "net_spin_moment_μB_per_formula_unit": 5.0}, "without_it_on_the_same_k_points": {"sizes_of_spin_moments_μB": {"Mn": 4.27}, "net_spin_moment_μB_per_formula_unit": 5.0}, "list_of_orders": [{"order": "spins opposed in 2/3 of the Mn–Mn pairs at 5.79 Å and 1/3 at 6.39 Å", "energy_meV_per_magnetic_atom": -0.1}, {"order": "spins opposed in 2/3 of the Mn–Mn pairs at 5.79 Å and half at 6.39 Å", "energy_meV_per_magnetic_atom": -0.1}, {"order": "spins opposed in 2/3 of the Mn–Mn pairs at 5.79 Å and 2/3 at 6.39 Å", "energy_meV_per_magnetic_atom": -0.1}, {"order": "parallel spins", "energy_meV_per_magnetic_atom": 0}]}, "structure": {"cell": {"a": 5.791, "c": 10.893}, "sites": [["K", "2b", 0, 0, 0], ["Tl", "2c", "1/3", "2/3", 0.25], ["Mn", "2d", "2/3", "1/3", 0.25], ["F", "12i", 0.0069, 0.3748, 0.6459]], "relaxed_in": "r²SCAN+U (U = 1.7 eV on Mn)", "starting_structure": "a guess, made by putting other elements into a known structure and scaling its cell"}, "ground_state": {"method": "r²SCAN+U", "program": "dft", "energy_above_hull_meV_per_atom": 103}, "notes_on_the_results": {"notes": ["By their coarse meshes of k-points, the list's energies can be several meV off.", "The lowest orders that were compared lie within 1 meV per magnetic atom of each other, so in this method the crystal would order only below about 10 K, if at all, unless other pairs of spins couple more strongly.", "The magnetic order is undecided, since the lowest states are too close to rank with confidence. One of them has opposed spins and no net moment, and the values are for another.", "This is the lowest state found from six collinear starts. The list's distances and energies, per Mn, are from rougher runs with fewer k-points, on the structure relaxed from parallel spins. The differences below zero are too small for those runs to tell, and the lowest had no final run. In the rougher runs, an opposed order at −0.1 meV per Mn has a gap in r²SCAN+U that is 0.06 eV wider than parallel spins'. The list leaves out further states, from 0.0 up."]}}